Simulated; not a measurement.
{"formula": "Rb2(C6HO4Cl2)2(C6H2O4Cl2)·6H2O", "space_group": "P-1", "property": "point defect", "of": {"defect": "C vacancy", "site_is_one_of": [["C", "2i", 0.3122, 0.7909, 0.1621], ["C", "2i", 0.312, 0.9444, 0.1365], ["C", "2i", 0.3334, 0.9862, 0.4679], ["C", "2i", 0.3564, 0.8362, 0.4933], ["C", "2i", 0.3688, 0.9141, 0.8174], ["C", "2i", 0.3713, 0.0689, 0.804], ["C", "2i", 0.4578, 0.7773, 0.1804], ["C", "2i", 0.4743, 0.1406, 0.4757], ["C", "2i", 0.4843, 0.1021, 0.1468]]}, "method": {"name": "HSE06 supercell at one k-point, with the atoms held where r²SCAN+rVV10 left them after a search in PBEsol, and corrected for its size", "program": "VASP 6.6.1, with our DFT code for the band gap and the permittivities, and pydefect 0.10.1 for the correction"}, "notes": ["The remaining notes are on the crystal's structure and ground state.", "The gap in r²SCAN+rVV10 is typically 20 to 30% too narrow, by our tests."], "caution": "Some of these results are doubtful; see the notes after them.", "structure": {"cell": {"a": 9.085, "b": 9.1, "c": 9.418, "alpha": 93.26, "beta": 97.67, "gamma": 117.9}, "sites": [["Rb", "2i", 0.1701, 0.2611, 0.0512], ["H", "2i", -0.0067, 0.3363, 0.5475], ["H", "2i", 0.0455, 0.9397, 0.7001], ["H", "2i", 0.0871, 0.2219, 0.4119], ["H", "2i", 0.162, 0.4857, 0.5195], ["H", "2i", 0.144, 0.0445, 0.3989], ["H", "2i", 0.2314, 0.4001, 0.7164], ["H", "2i", 0.3674, 0.5553, 0.8281], ["H", "2i", 0.433, 0.3697, 0.804], ["C", "2i", 0.3122, 0.7909, 0.1621], ["C", "2i", 0.312, 0.9444, 0.1365], ["C", "2i", 0.3334, 0.9862, 0.4679], ["C", "2i", 0.3564, 0.8362, 0.4933], ["C", "2i", 0.3688, 0.9141, 0.8174], ["C", "2i", 0.3713, 0.0689, 0.804], ["C", "2i", 0.4578, 0.7773, 0.1804], ["C", "2i", 0.4743, 0.1406, 0.4757], ["C", "2i", 0.4843, 0.1021, 0.1468], ["O", "2i", 0.0765, 0.1343, 0.3374], ["O", "2i", 0.1125, 0.3716, 0.5447], ["O", "2i", 0.1769, 0.952, 0.4414], ["O", "2i", 0.1826, 0.9565, 0.1061], ["O", "2i", 0.2282, 0.6986, 0.4847], ["O", "2i", 0.2446, 0.0901, 0.7807], ["O", "2i", 0.3087, 0.432, 0.8102], ["O", "2i", 0.4521, 0.6328, 0.1877], ["O", "2i", 0.4818, 0.2336, 0.1216], ["Cl", "2i", 0.1192, 0.6162, 0.1529], ["Cl", "2i", 0.1755, 0.7351, 0.7981], ["Cl", "2i", 0.4555, 0.3169, 0.4522]], "relaxed_in": "r²SCAN+rVV10", "starting_structure": "a measured one from the Crystallography Open Database"}, "values": {"stable_charges": null, "transition_levels": null}, "ground_state": {"method": "r²SCAN+rVV10", "program": "our DFT code", "energy_above_hull_meV_per_atom": 216, "magnetic_order": "none"}, "notes_on_the_results": {"notes": ["Charges from +2 to −2 were calculated, in a supercell of 120 atoms whose images lie 9.4 Å apart. There, at one mean-value k-point, away from Γ, VASP relaxed 16 defect structures with PBEsol, and then, with r²SCAN+rVV10, the best at each charge that the defect held. A relaxation stops, often at its first step in the second functional, once it is predicted to gain under 4 meV more in the first or 8 meV in the second, and that gain is counted. One that runs out of steps may have up to 50 meV left. The size correction (after Kumagai and Oba) uses a static permittivity of 5.1 to 8.7 by axis. Of the nine sites that C has, only three were calculated.", "VASP then ran HSE06 on three of the defect's structures and on the perfect cell, with the atoms held. Those are the states that were stable in r²SCAN or might become so, and the hybrid hasn't tested any other charge. The valence-band top is the perfect cell's highest level, moved by r²SCAN's step from its k-point to the true top, and the gap of 2.0 eV is HSE06's by our DFT code.", "Its levels in HSE06 aren't settled, since not every run finished soundly.", "Counting from the valence-band top, the study from r²SCAN+rVV10's energies, in the same gap, has (+1/0) at 0.47 eV.", "These further numbers aren't settled. By HSE06's own states, at +1 and 0, (+1/0) lies 0.42 eV above the valence-band top.", "The remaining notes are on the crystal's structure and ground state.", "Its volume ends 7% smaller than in the measured structure from which it began.", "The crystal's strongest bonds, judged by their lengths, formed layers before its relaxation, and now form a three-dimensional network."], "on_the_method": {"known_error": "This sort of defect wasn't checked systematically, but donors' levels deeper than 0.1 eV were 0.3 eV from measured ones on average, and anion vacancies' 0.5 eV."}}, "run_times": {"this_property": ["Our DFT code, r²SCAN single point, 2 runs (60 atoms): 12 s (18 k-points) and 28 s (60 k-points) on 16 vCPUs (AMD EPYC).", "Our DFT code, r²SCAN single point with band energies, 3 runs (60 atoms): from 18 s (18 k-points, bands at 22 k-points) to 38 s (18 k-points, bands at 96 k-points) on 16 vCPUs, summing to 77 s.", "Our DFT code, HSE06 single point with band energies (60 atoms, 18 k-points, bands at 1 k-point): 6.0 min on 32 vCPUs (AMD EPYC).", "Our DFT code, r²SCAN DFPT Γ-point phonons, permittivity and Born charges with their ground state (60 atoms, 48 k-points, further k-points of its own for the field's response): 13 min on 16 vCPUs (AMD EPYC).", "pydefect, finite-size charge corrections, 16 runs: 2 to 4 s each on 4 vCPUs (AMD EPYC), summing to 52 s.", "Its runs, timed or not, include those on the perfect crystal, and the semilocal search for the defect's structures."]}}